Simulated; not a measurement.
{"material": "amorphous SiO₂/largely crystalline HfO₂ with an oxide layer of 50% Gd and 50% Sc, at 3.6×10¹⁴ cations/cm²", "family": "thinner and thicker dipole layers between amorphous silica and largely crystalline hafnia", "design": {"dopant": "Gd", "codopant": "Sc", "share": 50, "cations": 4}, "added_cations_1e14_per_cm2": {"Gd": 1.81, "Sc": 1.81}, "method": "Learned potentials made this structure. NEP89 quenched the two films, and PET-MAD relaxed them, and then, with every mass set to 25 u, melted the middle of the stack at 5000 K, held it at 3200 K for 4.5 ps, cooled it to 1400 K in 9 ps and then to 100 K, and relaxed it. r²SCAN in VASP at 420 eV (PAW, Γ point, dipole correction) then relaxed it for up to 12 steps, towards 0.12 eV/Å. Atoms tagged 0 stayed where the potentials put them, and those tagged 2 moved as one body. A threshold shift is the vacuum step of a blank, which is the same stack with a layer of HfO₂, less this stack's. The learned potential is poor for open 4f shells, so it melted Y in place of Gd, and only the DFT relaxation tells the two apart. There Gd is trivalent, with its 4f electrons held in the core, so their levels are left out of the gap. Our DFT code has no PAW file of Eu, Gd or Yb with 4f in the core, so VASP calculated these cells. The undoped ones are our DFT code's. The blank's layer has as many cations as this one. What HSE06 adds to the blank is taken from a blank with eight. No cell was tested for whether bonds still join the silica to the hafnia.", "check_against_measurements": "At this dose the method failed its check. With La, Al and Y, mean shifts from the blank were 0.165 V off, where predicting no shift gives 0.166, though the three came out in the measured order. From the stack with no layer, which wasn't the check's zero, they were 0.05 V off. The measured values were interpolated or scaled from other doses, and the other elements and quantities are unchecked at this one. Measured with Gd alone, in other stacks: about −0.35 V from a cap of unknown dose, though +0.11 V without the gate's silicon overlayer (Caraveo-Frescas et al., Applied Physics Letters, 2012). Measured with Sc alone, in other stacks: −0.05 V for a whole film of its oxide, with fixed charge taken out (Adachi et al., ECS Transactions 11(4), 157, 2007).", "limits": "There is no silicon channel, gate metal or fixed charge, and the layer was put at the interface by hand. The potentials have no explicit long-range electrostatics. PET-MAD's energies favour large dipoles more than r²SCAN's do, so it probably exaggerates differences between layers. The slab's free faces can set its gap. The melt's height is fixed by an assumed volume for each oxide, which the added thickness mostly repeats.", "note": "This is one small glass. Its step scatters from glass to glass by 0.6 to 1.2 V, depending on the layer, so only the mean of many is a prediction. A state's shares are of its weight inside VASP's PAW spheres, and another division would give other shares.", "zero_of_the_shifts": "The blank only adds HfO₂ to HfO₂, which should shift nothing, yet its vacuum step lies 0.21 ± 0.05 V from that of the stack with no layer, for an unknown cause. So the zero of these shifts is unsure by about that much, and those from the blank were mostly more negative than the measured ones. This layer's mean shift is negative from the blank and positive from the stack with no layer, so the calculation doesn't show which way it moves a threshold.", "threshold_shift_of_all_cells_V": {"mean": -0.132, "standard_error": 0.083, "cells": 128, "mean_from_the_stack_with_no_layer": 0.081}, "r2SCAN": {"vacuum_step_hafnia_less_silica_eV": -1.875, "slab_gap_eV": 3.828, "highest_filled_state_shares": {"O": 0.95, "Si": 0.0, "Hf": 0.04, "Gd": 0.01, "Sc": 0.0}, "lowest_empty_state_shares": {"O": 0.19, "Si": 0.0, "Hf": 0.81, "Gd": 0.0, "Sc": 0.0}, "threshold_shift_V": 0.28, "largest_force_left_eV_per_angstrom": 0.199, "dopants": {"Gd": {"effective_coordination_number": 5.08, "oxygen_bond_angstrom": 2.264, "share_of_its_oxygens_on_Si": 0.67, "share_of_its_oxygens_on_Hf": 0.67}, "Sc": {"effective_coordination_number": 4.42, "oxygen_bond_angstrom": 2.064, "share_of_its_oxygens_on_Si": 0.78, "share_of_its_oxygens_on_Hf": 0.22}}, "Si_O_Si_bridges": 39, "oxygens_on_one_Si": 19, "O_O_bonds": 0}, "structure_from_the_learned_potentials": {"cell_angstrom": [10.5, 10.5, 28.0], "elements": "O O Si O O O O O O Si Si O Si Si Si O O O Si O O O Si O O O Si Si O O Si O O O Si O Si O O Si O O O O O Si O Si O Si Si O O Si Si Si O O O O O Si O O O O Si Si O O O O Hf O O Hf Hf O O Hf O O O Hf O O O O O O O O O Hf O O O Hf Hf O O Hf O Hf O O Hf O Hf O Hf O O O Hf O Hf Hf O O O O O Hf Hf O Hf Hf Hf Hf O O O O O O Hf O O O O Hf O O O Gd O Sc Gd Sc O O O O", "tags": "0111101110000010111110111110000101101110001000100110001101101110110101012112212111112221121122221122211112222121211112222211211211111122112222221111111111", "positions_angstrom": [[4.499, 5.243, 8.226], [1.975, 2.424, 9.846], [5.818, 4.409, 11.686], [4.606, 7.447, 14.204], [3.186, 8.637, 12.327], [5.368, 9.921, 8.056], [7.272, 4.618, 10.93], [8.058, 10.164, 11.605], [9.146, 6.322, 13.629], [0.792, 3.009, 8.877], [7.914, 2.068, 6.602], [8.447, 5.785, 8.736], [2.76, 0.124, 5.862], [0.438, 2.083, 6.092], [7.606, 6.01, 10.099], [2.792, 8.955, 5.449], [0.841, 0.644, 11.565], [8.385, 6.995, 11.094], [3.131, 8.017, 13.833], [9.868, 0.986, 14.197], [2.396, 9.057, 14.849], [0.823, 3.657, 5.707], [4.013, 8.562, 10.938], [6.15, 0.826, 10.1], [8.869, 9.369, 15.211], [5.708, 2.909, 12.286], [1.823, 1.896, 11.392], [3.788, 9.513, 8.25], [1.086, 4.467, 8.158], [6.609, 2.054, 5.597], [2.963, 7.455, 6.279], [6.184, 6.596, 9.646], [4.731, 3.863, 5.972], [5.849, 5.439, 12.938], [4.7, 5.943, 9.663], [4.02, 1.155, 5.444], [4.269, 2.558, 13.048], [1.116, 3.153, 12.242], [5.603, 8.904, 11.031], [8.201, 5.135, 7.279], [9.337, 1.757, 5.849], [6.716, 5.608, 6.71], [9.269, 3.573, 12.828], [8.079, 3.522, 7.306], [2.84, 0.066, 7.481], [6.01, 0.874, 8.472], [4.618, 4.666, 10.656], [5.057, 2.26, 6.13], [9.622, 5.495, 6.508], [10.294, 3.917, 11.602], [6.471, 10.263, 11.362], [3.342, 8.028, 7.756], [1.396, 0.926, 5.402], [5.08, 5.308, 6.697], [8.825, 4.516, 17.177], [8.651, 0.468, 15.153], [7.493, 1.018, 7.793], [0.0, 5.541, 11.553], [3.63, 3.964, 13.459], [1.676, 6.366, 6.296], [3.762, 7.076, 10.298], [5.813, 0.574, 14.346], [10.128, 3.345, 10.045], [4.261, 6.503, 5.899], [3.414, 9.592, 9.828], [7.312, 1.2, 14.591], [0.707, 5.04, 6.646], [9.633, 6.832, 12.131], [0.707, 1.94, 7.674], [2.316, 6.582, 14.075], [5.08, 1.998, 7.743], [5.768, 0.122, 12.799], [9.091, 4.716, 21.059], [0.607, 2.292, 16.626], [7.304, 8.482, 17.336], [3.839, 2.13, 22.165], [7.339, 2.131, 22.167], [3.285, 1.719, 12.074], [5.588, 6.079, 22.54], [2.121, 8.834, 16.8], [9.189, 4.027, 15.512], [5.653, 10.361, 18.873], [9.24, 7.644, 18.744], [9.249, 9.108, 17.231], [0.335, 8.853, 20.783], [9.092, 3.274, 22.589], [3.839, 8.852, 20.78], [3.426, 10.209, 17.568], [2.064, 2.087, 18.761], [3.843, 6.131, 20.581], [3.839, 2.693, 16.994], [5.475, 7.558, 18.778], [7.334, 8.851, 20.782], [9.084, 9.965, 21.066], [7.337, 6.132, 20.581], [9.085, 0.831, 22.539], [0.642, 10.03, 17.527], [0.352, 6.446, 18.53], [5.587, 9.969, 21.069], [7.344, 3.602, 20.773], [2.088, 3.272, 22.583], [0.229, 1.316, 18.38], [8.661, 0.769, 16.788], [4.281, 5.49, 14.517], [7.878, 5.834, 16.79], [0.34, 6.133, 20.58], [5.592, 4.719, 21.058], [5.588, 0.834, 22.546], [0.336, 7.376, 22.169], [8.992, 10.316, 18.968], [3.838, 7.377, 22.169], [3.892, 7.773, 16.842], [9.083, 8.52, 22.594], [7.607, 3.339, 17.35], [5.551, 3.857, 17.197], [2.062, 7.581, 18.586], [7.379, 6.748, 18.536], [0.338, 2.129, 22.163], [2.087, 6.077, 22.536], [3.842, 3.601, 20.771], [2.088, 0.83, 22.536], [0.335, 0.882, 20.58], [8.933, 5.072, 18.88], [7.64, 1.499, 18.54], [7.334, 7.376, 22.17], [5.893, 4.492, 15.331], [2.032, 3.688, 17.095], [2.087, 9.964, 21.064], [5.364, 9.1, 17.311], [3.806, 6.415, 18.4], [3.749, 5.189, 16.686], [5.741, 2.329, 18.601], [1.524, 4.177, 15.175], [0.068, 5.005, 17.154], [3.845, 0.882, 20.582], [2.087, 8.52, 22.592], [3.978, 1.334, 18.53], [5.568, 5.08, 18.783], [7.335, 0.882, 20.583], [0.34, 3.602, 20.769], [5.584, 8.523, 22.598], [2.091, 4.716, 21.058], [9.088, 6.079, 22.538], [5.59, 3.276, 22.584], [4.675, 1.737, 14.392], [7.708, 4.68, 14.006], [2.118, 4.966, 18.831], [0.1, 2.869, 14.579], [0.387, 6.08, 15.015], [9.88, 10.138, 12.387], [10.386, 8.221, 12.327], [5.58, 10.07, 15.574], [0.317, 7.625, 16.622], [9.252, 2.437, 19.027]]}, "structure_after_r2SCAN": {"cell_angstrom": [10.5, 10.5, 28.0], "elements": "O O Si O O O O O O Si Si O Si Si Si O O O Si O O O Si O O O Si Si O O Si O O O Si O Si O O Si O O O O O Si O Si O Si Si O O Si Si Si O O O O O Si O O O O Si Si O O O O Hf O O Hf Hf O O Hf O O O Hf O O O O O O O O O Hf O O O Hf Hf O O Hf O Hf O O Hf O Hf O Hf O O O Hf O Hf Hf O O O O O Hf Hf O Hf Hf Hf Hf O O O O O O Hf O O O O Hf O O O Gd O Sc Gd Sc O O O O", "tags": "0111101110000010111110111110000101101110001000100110001101101110110101012112212111112221121122221122211112222121211112222211211211111122112222221111111111", "positions_angstrom": [[4.499, 5.243, 8.226], [2.037, 2.488, 9.802], [5.864, 4.413, 11.632], [4.725, 7.494, 14.162], [3.29, 8.712, 12.293], [5.368, 9.921, 8.056], [7.329, 4.642, 10.916], [8.144, 10.135, 11.501], [9.212, 6.36, 13.513], [0.792, 3.009, 8.877], [7.914, 2.068, 6.602], [8.447, 5.785, 8.736], [2.76, 0.124, 5.862], [0.438, 2.083, 6.092], [7.619, 6.039, 10.08], [2.792, 8.955, 5.449], [0.943, 0.632, 11.427], [8.434, 7.032, 11.033], [3.258, 8.066, 13.773], [10.003, 1.01, 14.031], [2.5, 9.104, 14.769], [0.823, 3.657, 5.707], [4.082, 8.577, 10.902], [6.174, 0.834, 10.09], [8.99, 9.414, 15.063], [5.797, 2.912, 12.23], [1.914, 1.895, 11.318], [3.788, 9.513, 8.25], [1.086, 4.467, 8.158], [6.609, 2.054, 5.597], [2.963, 7.455, 6.279], [6.188, 6.597, 9.636], [4.731, 3.863, 5.972], [5.877, 5.48, 12.853], [4.704, 5.943, 9.654], [4.02, 1.155, 5.444], [4.354, 2.56, 12.976], [1.179, 3.135, 12.189], [5.68, 8.884, 10.966], [8.201, 5.135, 7.279], [9.337, 1.757, 5.849], [6.716, 5.608, 6.71], [9.344, 3.566, 12.771], [8.079, 3.522, 7.306], [2.84, 0.066, 7.481], [6.01, 0.874, 8.472], [4.648, 4.648, 10.625], [5.057, 2.26, 6.13], [9.622, 5.495, 6.508], [10.347, 3.903, 11.547], [6.55, 10.24, 11.291], [3.342, 8.028, 7.756], [1.396, 0.926, 5.402], [5.08, 5.308, 6.697], [8.974, 4.56, 17.019], [8.78, 0.518, 14.984], [7.493, 1.018, 7.793], [0.055, 5.526, 11.462], [3.714, 3.965, 13.378], [1.676, 6.366, 6.296], [3.783, 7.081, 10.304], [5.941, 0.606, 14.244], [10.13, 3.294, 10.028], [4.261, 6.503, 5.899], [3.438, 9.609, 9.826], [7.438, 1.26, 14.439], [0.707, 5.04, 6.646], [9.71, 6.843, 12.016], [0.707, 1.94, 7.674], [2.448, 6.626, 13.957], [5.08, 1.998, 7.743], [5.869, 0.098, 12.729], [9.236, 4.82, 20.855], [0.788, 2.334, 16.45], [7.448, 8.542, 17.188], [3.984, 2.234, 21.96], [7.484, 2.235, 21.962], [3.367, 1.712, 12.011], [5.733, 6.183, 22.335], [2.251, 8.91, 16.708], [9.354, 4.043, 15.393], [5.795, 10.442, 18.705], [9.38, 7.726, 18.583], [9.375, 9.181, 17.079], [0.48, 8.957, 20.579], [9.237, 3.378, 22.384], [3.984, 8.956, 20.576], [3.566, 10.271, 17.434], [2.204, 2.168, 18.593], [3.988, 6.235, 20.376], [3.962, 2.768, 16.835], [5.629, 7.615, 18.615], [7.478, 8.955, 20.577], [9.228, 10.069, 20.862], [7.482, 6.236, 20.376], [9.229, 0.935, 22.334], [0.767, 10.095, 17.398], [0.488, 6.535, 18.347], [5.732, 10.073, 20.865], [7.488, 3.706, 20.568], [2.233, 3.376, 22.378], [0.368, 1.397, 18.191], [8.808, 0.843, 16.613], [4.364, 5.528, 14.39], [8.06, 5.906, 16.596], [0.484, 6.237, 20.375], [5.736, 4.823, 20.853], [5.733, 0.938, 22.341], [0.481, 7.48, 21.965], [9.129, 10.422, 18.785], [3.982, 7.481, 21.965], [4.013, 7.849, 16.72], [9.228, 8.624, 22.389], [7.709, 3.422, 17.184], [5.654, 3.919, 17.056], [2.194, 7.66, 18.448], [7.534, 6.816, 18.342], [0.482, 2.233, 21.959], [2.232, 6.181, 22.331], [3.986, 3.705, 20.566], [2.232, 0.934, 22.332], [0.48, 0.986, 20.375], [9.056, 5.162, 18.704], [7.776, 1.596, 18.352], [7.479, 7.48, 21.966], [5.966, 4.536, 15.211], [2.167, 3.766, 16.947], [2.232, 10.068, 20.86], [5.504, 9.144, 17.189], [3.943, 6.493, 18.236], [3.87, 5.258, 16.554], [5.871, 2.391, 18.424], [1.679, 4.255, 15.05], [0.222, 5.047, 17.029], [3.99, 0.986, 20.378], [2.232, 8.624, 22.388], [4.106, 1.412, 18.342], [5.701, 5.154, 18.621], [7.48, 0.986, 20.378], [0.484, 3.706, 20.564], [5.729, 8.627, 22.394], [2.236, 4.82, 20.853], [9.232, 6.183, 22.333], [5.735, 3.38, 22.38], [4.776, 1.737, 14.312], [7.795, 4.701, 13.92], [2.26, 5.063, 18.667], [0.281, 2.885, 14.438], [0.484, 6.139, 14.855], [9.988, 10.126, 12.249], [10.515, 8.204, 12.207], [5.744, 10.12, 15.487], [0.453, 7.695, 16.491], [9.401, 2.548, 18.785]]}, "run_times": ["melt and quench of 2 cells with the learned potential PET-MAD, 64 runs (154 atoms): 2,725 to 5,747 s each on 4 vCPUs (AMD EPYC, Intel Xeon).", "r²SCAN relaxation in VASP, 128 runs (154 atoms): 889 to 4,118 s each on 16 vCPUs (AMD EPYC, Intel Xeon).", "HSE06 single point in VASP, 4 runs (154 atoms): 1,072 to 1,148 s each on 16 vCPUs (AMD EPYC, Intel Xeon)."]}